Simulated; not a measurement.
{"formula": "KPtSn3", "space_group": "I4mm", "property": "electric field gradients and quadrupole couplings", "method": {"name": "r²SCAN", "program": "dft", "known_error": "These runs use's own PAW data, which differ from the ground state's."}, "notes": ["The gradients are for atoms at rest. Vzz is the tensor's principal value of largest size. A coupling is the size of eQVzz/h, for the isotope's tabulated quadrupole moment Q (Stone, IAEA, INDC(NDS)-0833, 2021). A site's number counts its element's sites in the structure's order.", "Spin–orbit coupling is left out, which can move the gradients at and beside Pt and Sn. In our tests it moved some heavy elements' by next to nothing, and Bi's in Bi₂Se₃ by over half.", "We haven't compared a gradient at Pt with measurement, so the known error doesn't cover it."], "caution": "Some of these results are doubtful; see the notes after them.", "structure": {"cell": {"a": 4.882, "c": 11.265}, "sites": [["K", "2a", 0, 0, 0], ["Pt", "2a", 0, 0, 0.3548], ["Sn", "2a", 0, 0, 0.5877], ["Sn", "4b", 0, 0.5, 0.2542]], "relaxed_in": "r²SCAN", "starting_structure": "a calculated one from the Alexandria database"}, "values": {"sites": {"K": {"Vzz_1e21_V_per_m2": 0.77, "asymmetry": 0.0, "isotope": "39K", "quadrupole_coupling_size_MHz": 1.12, "highest_NQR_line_MHz": 0.561}, "Pt": {"Vzz_1e21_V_per_m2": -2.96, "asymmetry": 0.0, "Vzz_axis": "along c (towards a neighbouring Sn)"}, "Sn1": {"Vzz_1e21_V_per_m2": -13.7, "asymmetry": 0.0}, "Sn2": {"Vzz_1e21_V_per_m2": 19.0, "asymmetry": 0.01}}}, "ground_state": {"method": "r²SCAN", "program": "dft", "energy_above_hull_meV_per_atom": 17, "magnetic_order": "none"}, "notes_on_the_results": {"notes": ["At Pt, a coarser mesh of k-points changes the gradient by 9%.", "By Löwdin's projections in the DFT code, Pt's d orbitals hold 9.13 electrons, and dxy + dx²−y² − (dxz + dyz)/2 − dz² is −0.06, with z along the axis of Vzz. These counts move charge from anions to cations, so they compare only between sites with like neighbours, and to about 0.03 electron. A positive imbalance makes Vzz more positive, but uneven p orbitals, which aren't counted, often outweigh it.", "The gradient at Pt is what is left of large parts that cancel.", "At K, Sn1 and Sn2, a coarser mesh of k-points may change the gradient by up to a quarter, or by 0.04 × 10²¹ V/m² where it is small."]}, "run_times": {"this_property": ["r²SCAN single point with electric field gradients (5 atoms, 3,200 k-points): 74 s on 4 vCPUs (Intel Xeon).", "r²SCAN single point with electric field gradients on a coarser k-mesh as a check (5 atoms, 1,600 k-points): 46 s on 4 vCPUs (Intel Xeon).", "r²SCAN single point (5 atoms, 600 k-points): 34 s on 4 vCPUs (Intel Xeon).", "Together these used 10 vCPU-minutes."]}}